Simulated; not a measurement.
{"formula": "Ba4AgCuO6", "space_group": "Cmcm", "property": "magnetic ground state among collinear orders", "method": {"name": "r²SCAN+U (U = 3 eV on Cu)", "program": "dft", "known_error": "It can choose the wrong order, or give one to a crystal that really has none, and on three antiferromagnets of divalent Cu in our tests, r²SCAN with a U made the strongest coupling 1.3 to 1.9 times the measured one. Its competing phases and elements may have used one too. Put on one zero, their energies agreed within 0.13 meV per atom in nine of ten, but about one magnetic run in fifty ended in another state."}, "notes": ["In our tests on oxides, the gap in r²SCAN with a U missed measured ones by 0.5 eV on average, and was about as often too wide as too narrow."], "values": {"magnetic_order": "none", "kind_of_order_is_decided_in_this_method": true, "net_moment_μB_per_formula_unit": 0.0}, "structure": {"cell": {"a": 13.138, "b": 5.704, "c": 11.314}, "sites": [["Ag", "4c", 0, 0.4271, 0.25], ["Ba", "8e", 0.3529, 0, 0], ["Ba", "8g", 0.1434, 0.9413, 0.25], ["Cu", "4a", 0, 0, 0], ["O", "8e", 0.1452, 0, 0], ["O", "8f", 0, 0.252, 0.6021], ["O", "8g", 0.1598, 0.4192, 0.25]], "relaxed_in": "r²SCAN+U (U = 3 eV on Cu)", "starting_structure": "a guess, made by putting other elements into another crystal's structure, and relaxing or resizing it with learned potentials"}, "ground_state": {"method": "r²SCAN+U", "program": "dft", "energy_above_hull_meV_per_atom": 0}, "notes_on_the_results": {"notes": ["No moments survive from a start with parallel spins."]}}